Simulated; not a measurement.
{"formula": "Rh3Sb", "space_group": "Pm-3m", "property": "electric field gradients and quadrupole couplings", "method": {"name": "r²SCAN", "program": "dft", "known_error": "In our tests on 74 crystals, 83 quadrupole couplings of various elements lay typically 10% from the measured ones, and within 25% four times in five, though small ones can be far off."}, "notes": ["The gradients are for atoms at rest. Vzz is the tensor's principal value of largest size.", "Spin–orbit coupling is left out, which can move the gradients at and beside Sb. In our tests it moved some heavy elements' by next to nothing, and Bi's in Bi₂Se₃ by over half."], "structure": {"cell": {"a": 3.926}, "sites": [["Rh", "3c", 0, 0.5, 0.5], ["Sb", "1a", 0, 0, 0]], "relaxed_in": "r²SCAN", "starting_structure": "a calculated one from the Materials Project"}, "values": {"sites": {"Rh": {"Vzz_1e21_V_per_m2": -4.95, "asymmetry": 0.0, "Vzz_axis": "along ⟨100⟩"}, "Sb": {"Vzz_1e21_V_per_m2": 0.0}}}, "ground_state": {"method": "r²SCAN", "program": "dft", "energy_above_hull_meV_per_atom": 9, "magnetic_order": "none"}, "notes_on_the_results": {"notes": ["Among the atoms of Rh, Vzz lies along 3 different directions.", "By Löwdin's projections, Rh's d orbitals hold 8.34 electrons, and dxy + dx²−y² − (dxz + dyz)/2 − dz² is +0.05, with z along the axis of Vzz. These counts move charge from anions to cations, so they compare only between sites with like neighbours, and to about 0.03 electron. A positive imbalance makes Vzz more positive, but uneven p orbitals, which aren't counted, often outweigh it."]}, "run_times": {"this_property": ["r²SCAN single point with electric field gradients, 2 runs (4 atoms): 11 s (6,912 k-points) and 21 s (16,000 k-points) on 4 vCPUs (AMD EPYC).", "r²SCAN single point (4 atoms, 3,456 k-points): 9 s on 4 vCPUs (AMD EPYC).", "Together these used 2.7 vCPU-minutes."]}}